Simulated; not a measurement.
{"formula": "MnV2O6", "space_group": "P-31m", "property": "magnetic ground state among collinear orders", "method": {"name": "r²SCAN+U (U = 1.7 eV on Mn and 1 eV on V)", "program": "dft", "known_error": "On oxides and halides with a U in our tests, it told rightly whether a magnet has a net moment or is an antiferromagnet in 158 of 184, missed measured ordered moments by 0.3 μB on average, and gave an order to 10 of 11 that really have none. Its competing phases and elements may have used any of our builds. Put on one zero, their energies agreed within 0.13 meV per atom in nine of ten, but about one magnetic run in fifty ended in another state."}, "notes": ["The moments are spins alone, and a site's is that within a sphere whose radius is about 0.4 of its atom's shortest bond.", "In our tests on oxides of divalent Mn or Ni, the gap in r²SCAN with a U was mostly too narrow, by up to 1.8 eV."], "caution": "Some of these results are doubtful; see the notes after them.", "values": {"magnetic_order": "antiferromagnetic", "kind_of_order_is_decided_in_this_method": true, "net_moment_μB_per_formula_unit": 0.0, "site_moments_μB": {"Mn": [4.06, -4.06]}, "list_of_orders": [{"order": "the ground state's order (spins opposed in all of the Mn–Mn pairs at 4.51 Å and none at 4.85 Å)", "energy_meV_per_magnetic_atom": -4.9}, {"order": "parallel spins", "energy_meV_per_magnetic_atom": 0}, {"order": "spins opposed in half of the Mn–Mn pairs at 4.51 Å and 2/3 at 4.85 Å", "energy_meV_per_magnetic_atom": 2.0}, {"order": "spins opposed in none of the Mn–Mn pairs at 4.51 Å and 2/3 at 4.85 Å", "energy_meV_per_magnetic_atom": 7.9}]}, "structure": {"cell": {"a": 4.855, "c": 4.514}, "sites": [["Mn", "1a", 0, 0, 0], ["V", "2d", "1/3", "2/3", 0.5], ["O", "6k", 0.358, 0, 0.2726]], "relaxed_in": "r²SCAN+U (U = 1.7 eV on Mn and 1 eV on V)", "starting_structure": "a calculated one from the Open Quantum Materials Database"}, "ground_state": {"method": "r²SCAN+U", "program": "dft", "energy_above_hull_meV_per_atom": 75}, "notes_on_the_results": {"notes": ["By their coarse meshes of k-points, the list's energies can be several meV off.", "The crystal lies 75 meV per atom above another structure of this formula, a measured one (COD 2002874) in space group C2/m.", "Spins are opposed in all of the Mn–Mn pairs at 4.51 Å and in none at 4.85 Å. The spins form alternating (001) layers, 4.5 Å apart.", "This is the lowest state found from six collinear starts. The list's distances and energies, per Mn, are from rougher runs with fewer k-points, on the structure relaxed from parallel spins. With the full k-points, and relaxed only where that promised a gain, this state lies 4.9 meV per Mn below parallel spins. Relaxing this order promised next to no gain, so its structure is the one to which the parallel start relaxed. The list leaves out further states, from +13.5 up."]}}